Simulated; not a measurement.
{"step": "Co(tmeda)Cl2* + Si(CH3)3* → Co(tmeda)Cl* + SiCl(CH3)3*", "abbreviations": {"tmeda": "tetramethylethylenediamine, C6H16N2"}, "face": "Co(0001)", "about": "Part of a network of reactions for the thermal atomic layer deposition of Co on itself. The slab was cut from the crystal at rev-vdW-DF2's lattice (a = 2.478, c = 4.003 Å), and is 6.0 Å thick, with its lowest 50% of atoms held. It's a magnet in rev-vdW-DF2, with up to 1.7 μB on an atom, and the learned potentials that proposed its structures take no spin. In rev-vdW-DF2's tests of this slab with Cl, CO and an adatom, a finer k-mesh than the energies' moved an energy of adsorption by up to 0.02 eV (1.2%), a wider cell (where the site was the same) by 0.01 eV (0.7%), and more held layers by 0.02 eV (0.9%), where the percentages are of those energies' mean size. r²SCAN+rVV10 makes the clean slab a stronger magnet than rev-vdW-DF2 does (1.80 μB an atom against 1.67), and can stand apart on it: counted from CH₄ and H₂, it puts a C atom 0.67 eV higher, against at most 0.13 on the pure metals without spin.", "method": "Plane-wave PAW DFT in our DFT code. rev-vdW-DF2 made the structures and vibrations, from starts that learned potentials proposed, and r²SCAN+rVV10, optB88-vdW and RPBE are single points on those structures. optB88-vdW is close kin to rev-vdW-DF2, so their agreement shows little, and RPBE has no dispersion, so it binds large fragments too weakly. A star marks what is adsorbed. Each fragment is alone in its cell on a clean face, where a film that grows is crowded and rough. Energies are electronic, with no zero-point energy unless they say so. The slab is Co100, with its lowest 50 atoms held, in a cell of 1.33 nm² by 25 Å, with a dipole correction. Its k-mesh is 2×2 shifted for structures and 2×2 shifted for energies, which are extrapolated from a Gaussian smearing of 0.2 eV. Each energy had a search for lower electronic states. rev-vdW-DF2's also tested for a magnet, and the other methods have spin only where it found one. Wavenumbers are with the slab held still, so by the reduced mass the stretch of a bond to one of its atoms is too low, by up to about half where that atom is much the lighter. Reactants and products are each at their lowest found, and apart, from runs that aren't among those timed here. For a metal complex that any cycle doses, a whole silane, H2, O2, O3 and N2O, that is only among the forms in which it lands from the gas. Atoms count as bonded within 1.22 times the sum of their covalent radii plus 0.1 Å, and hollows of different stacking aren't told apart.", "search": "The learned potential PET-MAD began 36 scans and 80 guesses with the bonds half made, and refined the lowest. Another learned potential climbed from 32 copies of the lowest tops. A second search began from a low pose of Co(tmeda)Cl2* that DFT had relaxed. DFT tried 1 of the lowest paths, and a lower one may exist. Moves between sites and conformers are taken to be faster than the step. One calculator jumped between all these structures, which is the likely cause of any warning on its trajectory's energy.", "known_errors": ["Against 15 barriers of small molecules on Ru, Rh, Ir and NiAl, derived from measurements (three are those of functionals that match molecular beams, one of them RPBE), the mean absolute error was 0.41 eV (46% of the mean size) in rev-vdW-DF2, 0.50 (55%) in r²SCAN+rVV10, 0.35 (39%) in optB88-vdW and 0.16 (18%) in RPBE. On average rev-vdW-DF2 put the 7 from the gas 0.56 eV (77%) too low, the 5 splittings on the surface 0.29 eV (31%) too low and the 3 recombinations 0.28 eV (22%) too high. In rev-vdW-DF2, 29 differences between them of over 0.2 eV (0.87 on average) were 58% off, and 86% had the right sign. So rev-vdW-DF2 missed our pass mark (0.2 eV and 25%, with differences under 50% off and 85% right in sign). RPBE met it. Trends between faces are barely tested. No measured case had a halogen, a precursor or a large ligand, or was on Mo or a silicide.", "In all 26 whole reactions that were checked against tabulated enthalpies (of metal halides, carbonyls and RuO₄), all four methods put the way from the gaseous precursor to the film too far uphill, by a mean 1.6 to 1.9 eV a molecule (47% to 57% of the mean size). Their spread doesn't show this error, and how it's shared among the steps is unknown.", "A random 162 steps were searched again on PET-MAD alone, about three times as hard and from another seed. In rev-vdW-DF2 its top was over 0.1 eV lower (about 14% of a typical barrier) in 24, and that much higher in 11. Only 10 of the lower ones were converged saddles that lead to the products, and those were at most 0.5 eV lower.", "As a test of the program alone, VASP made r²SCAN+rVV10 single points on the same structures for 1099 steps of smaller fragments without spin. Its barriers differed from our DFT code's by a mean 0.004 eV (0.6% of their mean size), and by at most 0.03."], "outcome": "On the lowest proposed path DFT couldn't converge this step's saddle, so the barrier is only an estimate, which may be too high or too low. The top is no stationary point: DFT relaxed it with its reacting coordinates held where PET-MAD's path was highest, and with springs on any other bond within the adsorbate that was about to part. ", "reaction_energy_eV": {"rev-vdW-DF2": 0.73, "r²SCAN+rVV10": 1.16, "optB88-vdW": 0.64, "RPBE": 0.24, "range": "0.92 eV, 133% of their mean size (0.52 eV without RPBE)", "signs": "agree"}, "in_rev-vdW-DF2": {"apart": {"Co(tmeda)Cl2*": "Co to 2 Co; Cl to 3 Co (×2)", "Si(CH3)3*": "Si to 3 Co", "Co(tmeda)Cl*": "Co to 3 Co; Cl to 1 Co", "SiCl(CH3)3*": "Cl to 1 Co"}, "at_the_top": {"bonds_to_the_slab_Å": {"Co1–Co(s)": [2.34, 2.41, 2.51], "Cl26–Co(s)": [2.34, 2.38, 2.51], "Cl27–Co(s)": [2.45, 2.52]}, "own_bonds_Å": {"Co1–N6": 2.19, "C2–N6": 1.49, "N6–C7": 1.48, "N6–C11": 1.49, "C11–C14": 1.52, "Co1–N17": 2.31, "C14–N17": 1.48, "N17–C18": 1.48, "N17–C22": 1.48, "Co1–Cl26": 2.53, "Co1–Cl27": 2.62, "Cl27–Si32": 2.71, "C28–Si32": 1.86, "Si32–C37": 1.86}, "bader_charge_e": -0.15, "bader_charges_e": {"Co1": 0.53, "C2": 0.28, "N6": -0.93, "C7": 0.29, "C11": 0.3, "C14": 0.32, "N17": -0.95, "C18": 0.29, "C22": 0.3, "Cl26": -0.57, "Cl27": -0.6, "C28": -0.77, "Si32": 2.44, "C33": -0.71, "C37": -0.77}, "work_function_eV": {"clean": 5.22, "with_it": 3.0}, "d_band_centre_of_the_bonded_atoms_when_clean_eV": -1.39, "moment_of_the_cell_μB": {"clean": 165.6, "with_it": 166.82}, "largest_move_of_a_slab_atom_Å": 0.1}}, "notes": ["SiCl(CH3)3* is taken as it lands from the gas, with no full bond from its Si to the slab. A form with one may be much lower, and may be the one in which it lands on another face.", "Whatever has over nine atoms other than H is in a wider cell than the rest. Each energy is taken against its own cell's clean slab."], "doubts": ["Some of these results are doubtful; see the notes after them."], "notes_on_the_results": {"doubts": ["Co(tmeda)Cl2* is 1.76 eV higher in rev-vdW-DF2 in the lowest pose found with no bond past the usual limit.", "Co(tmeda)Cl* has a pose 0.29 eV lower in rev-vdW-DF2 that counts as broken, though its Co–Cl distance is only 2.90 Å, so its energy depends on where a bond is taken to end."]}, "run_times": ["a search for a fragment's poses with the learned potential PET-MAD (127 atoms): 2,155 s on 16 vCPUs (AMD EPYC).", "a search for a step's saddles with the learned potential PET-MAD, 2 runs (140 atoms): 7,207 to 8,524 s each on 16 vCPUs (AMD EPYC, Intel Xeon).", "rev-vdW-DF2 search for a saddle and its ends in our DFT code, with the learned potential PET-MAD choosing the steps, 2 runs (140 atoms): 5,395 to 30,029 s each on 16 vCPUs (AMD EPYC).", "rev-vdW-DF2 relaxation of a slab in our DFT code (100 atoms): 225 s on 16 vCPUs (AMD EPYC).", "rev-vdW-DF2 single point on a slab in our DFT code, with a search for lower electronic states, 3 runs (100 to 140 atoms): 552 to 685 s each on 16 vCPUs (AMD EPYC, Intel Xeon).", "r²SCAN+rVV10 single point on a slab in our DFT code, with a search for lower electronic states, 2 runs (100 to 140 atoms): 678 to 836 s each on 16 vCPUs (AMD EPYC, Intel Xeon).", "optB88-vdW single point on a slab in our DFT code, with a search for lower electronic states, 2 runs (100 to 140 atoms): 289 to 507 s each on 16 vCPUs (AMD EPYC).", "RPBE single point on a slab in our DFT code, with a search for lower electronic states, 2 runs (100 to 140 atoms): 297 to 459 s each on 16 vCPUs (AMD EPYC).", "searches for saddles and their ends with a learned potential, and not DFT (140 atoms): 41 s on one shared H100.", "rev-vdW-DF2 force constants of an adsorbate by finite differences in our DFT code, 7 runs (140 atoms): 2,356 to 4,309 s each on 16 vCPUs (AMD EPYC, Intel Xeon)."]}